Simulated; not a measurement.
{"property": "XPS core-level shifts at a defect", "host": "bixbyite Sc₂O₃", "formula": "Sc2O3", "space_group": "Ia-3", "defect": "Zr on a site of Sc next to a vacancy of O", "symbol": "Zr_Sc–v_O(+1)", "charge": 1, "series": ["Core-level shifts of Zr in bixbyite Sc₂O₃", "Core-level shifts of the host's atoms around a guest on a site of Sc next to a vacancy of O in bixbyite Sc₂O₃"], "method": "Every value is calculated by DFT, and not measured, in the plane-wave PAW program VASP 6.6.1. The cell has 160 sites, on a lattice from r²SCAN in our DFT code, with one mean-value k-point, a cutoff of 410 eV and the PAW files O, Sc_sv and Zr_sv. The start is the lowest state of this charge in an earlier search of many sites, shapes and spins, in r²SCAN and HSE06. Its relaxation is in the meta-GGA r²SCAN, as a closed shell. That state's bonds, charges and core levels are used to choose at most three atoms, within 5.5 Å of the defect. On that structure, r²SCAN, the screened hybrid HSE06 and the GGA PBEsol give each one's binding energy as the difference of two total energies (ΔSCF), without and with a whole core hole. Its electron leaves the cell, the valence electrons relax, and the atoms and the other core electrons are held. The hole has no spin, and there is no spin–orbit coupling. Such an energy holds a constant of the PAW file, so only its shift is given, from a reference in the same supercell. Our own code aligns each cell with the perfect one by its far atoms' core levels, and takes out the potential of a charged defect's images, as Kumagai and Oba's point charges (Phys. Rev. B 89, 195205) in the crystal's calculated static permittivity. Bader charges are from critic2, with the smooth valence density summed in the whole density's basins, so they can differ from all-electron ones. The warm-ups start from neutral atoms' density, which in a charged cell draws a harmless warning from VASP's mixer (BRMIX).", "definitions": "A positive shift is to a higher binding energy. It's that between two peaks of one sample, with one Fermi level, in the limit of few defects. A defect that moves the Fermi level also moves all the peaks together, which isn't counted. A charged defect's own potential is counted, with no screening by free carriers or by a nearby defect of the other sign. The initial-state part is from the Kohn–Sham core level in the ground state, and the screening part is the rest, which is negative where the electrons screen the hole better than at the reference. The final state is the one that an SCF with a closed shell reached, and there are no satellites, widths or intensities. Few atoms lie beside a dilute defect, so a shift doesn't show that its peak could be seen. A small v is a vacancy.", "lab_check": "This method missed its lab check, whose mark was a mean miss of 25%. On 36 shifts of a host's atom with one or two known bonds changed, r²SCAN's mean miss was 0.63 eV, or 56% of the measured shifts' mean size (59% in HSE06 and 52% in PBEsol). Of the 34 that were measured at 0.3 eV or more, it gave 33 the right sign and 1 almost no shift, but it gave the smaller shift of Si–H in silicon the wrong sign. All are lines of O, C, Si, Ge or As, so no metal's line was checked, and none was measured at a lone defect in a bulk crystal. They are of the same bond at a surface, at an interface or in a film, where its strain, screening and charge differ. Our shift was too large in 13 of the 14 where our defect was charged (mostly O–H), and too small in 15 of the 22 where it was neutral. On 6 shifts between two forms of a guest, mostly in heavily doped or implanted samples, r²SCAN's mean miss was 2.55 eV (89%), with every sign right. Most of that miss is from two shifts in SiO₂ between forms of opposite charge, which it made about 2.5 times too large.", "known_error": "In our tests in r²SCAN, a cell about twice as large moved 35 shifts at 16 charged defects by a mean 0.02 eV (1.5% of their mean size) and at most 0.08, and 12 shifts at 6 neutral ones by a mean 0.04 eV (6%) and at most 0.15, at a deep defect in silicon. A cutoff of 600 eV with harder PAW files for the light elements moved 20 shifts by a mean 0.01 eV (0.7%). Like atoms' core levels in the perfect cells differ by up to 0.04 eV, and mostly by under 0.01, so a shift of under 0.1 eV means little. Searching 61 defects again, with three times the random moves, found a lower state at 7 of their 183 stable charges (4%).", "lines": [{"line": "Zr 3d", "atom": "Zr1", "which": "the defect's own Zr", "neighbours_in_r²SCAN": "5 O at 2.06 to 2.15 Å", "Bader_charge_in_r²SCAN_e": 1.73, "against": "the line of Zr_Sc(+1) in the same crystal", "shift_eV": {"r²SCAN": -1.03, "HSE06": -1.16, "PBEsol": -0.87}, "agreement_between_methods": "The three methods agree on the sign. They span 0.29 eV, or 28% of their mean size.", "parts_in_r²SCAN_eV": {"initial_state": -0.37, "screening": -0.66}, "alignment_and_images_included_in_r²SCAN_eV": -0.03, "reference_sites_in_r²SCAN": [{"neighbours": "6 O at 2.07 to 2.15 Å", "Bader_charge_e": 2.61}]}, {"line": "O 1s", "atom": "O4", "which": "the O whose bonds the defect changes most, or one of several such, which is on or near a site of its own, 2.1 Å from the nearest part of the defect", "neighbours_in_r²SCAN": "1 Zr at 2.09 Å and 3 Sc at 2.12 to 2.18 Å", "Bader_charge_in_r²SCAN_e": -1.37, "against": "the line of O in the perfect crystal", "shift_eV": {"r²SCAN": 0.5, "HSE06": 0.53, "PBEsol": 0.49}, "agreement_between_methods": "The three methods agree on the sign. They span 0.04 eV, or 8% of their mean size.", "parts_in_r²SCAN_eV": {"initial_state": 0.6, "screening": -0.1}, "alignment_and_images_included_in_r²SCAN_eV": 0.23, "reference_sites_in_r²SCAN": [{"neighbours": "4 Sc at 2.08 to 2.16 Å", "Bader_charge_e": -1.38}]}, {"line": "Sc 2p", "atom": "Sc5", "which": "the Sc whose bonds the defect changes most, or one of several such, which is on or near a site of its own, 2.1 Å from the nearest part of the defect", "neighbours_in_r²SCAN": "5 O at 2.06 to 2.14 Å", "Bader_charge_in_r²SCAN_e": 1.94, "against": "the line of Sc on the same kind of site in the perfect crystal", "shift_eV": {"r²SCAN": -0.51, "HSE06": -0.64, "PBEsol": -0.4}, "shift_from_the_mean_line_of_all_its_sites_eV": {"r²SCAN": -0.54, "HSE06": -0.67, "PBEsol": -0.42}, "agreement_between_methods": "The three methods agree on the sign. They span 0.24 eV, or 46% of their mean size.", "parts_in_r²SCAN_eV": {"initial_state": 0.21, "screening": -0.72}, "alignment_and_images_included_in_r²SCAN_eV": 0.23, "reference_sites_in_r²SCAN": [{"share": 0.25, "neighbours": "6 O at 2.12 Å", "Bader_charge_e": 2.08, "shift_from_the_mean_eV": 0.07}, {"is_this_atom's": true, "share": 0.75, "neighbours": "6 O at 2.08 to 2.16 Å", "Bader_charge_e": 2.07, "shift_from_the_mean_eV": -0.02}]}], "structure_in_r²SCAN": {"shape": "One Zr lies on a 6-fold site of Sc, with 5 O at 2.06 to 2.15 Å. A 4-fold site of O is empty, 2.17 Å from the Zr. The site of Sc that holds Zr is of kind 2 of 2, which has 6 O at 2.08 to 2.16 Å in the perfect crystal.", "largest_force_eV_per_Å": 0.03, "triplet_above_the_closed_shell_at_this_structure_and_k_point_eV": 1.19, "nearest_and_most_shifted_atoms": {"columns": "atom, x, y and z (Å from the defect's middle), Bader charge (e), and initial-state shift (eV; O 1s, Sc 2p and Zr 3d) from its own site in the perfect crystal, or for one of the defect's own atoms from its reference", "rows": ["Zr1 0.370 0.660 0.777 +1.73 -0.37", "O2 1.872 -0.302 1.801 -1.38 +0.56", "O3 1.865 1.552 -0.317 -1.39 +0.59", "O4 -0.390 1.915 2.266 -1.37 +0.60", "Sc5 0.724 -2.190 -1.725 +1.94 +0.21", "O6 -0.804 1.987 -0.420 -1.40 +0.59", "O7 -0.802 -0.751 1.896 -1.40 +0.53", "Sc8 -1.807 0.659 -1.754 +1.95 +0.16", "Sc9 -1.793 -1.844 0.410 +1.95 +0.01", "O10 -0.464 -3.276 -0.326 -1.40 +0.30", "O11 -3.013 -0.301 -0.331 -1.40 +0.29", "O12 1.749 -0.662 -2.647 -1.40 +0.28", "O13 -0.816 -2.882 -3.001 -1.39 +0.19", "O14 -2.692 -0.754 -3.008 -1.38 +0.24", "O15 -0.483 1.576 -3.115 -1.39 +0.23", "Sc16 -1.795 0.625 3.232 +2.08 +0.26", "Sc17 0.704 -1.499 3.231 +2.07 +0.29", "Sc18 0.702 2.747 -1.749 +2.07 +0.31"]}, "references": {"Zr_Sc(+1)": "One Zr lies on a 6-fold site of Sc, with 6 O at 2.07 to 2.15 Å. The site of Sc that holds Zr is of kind 2 of 2, which has 6 O at 2.08 to 2.16 Å in the perfect crystal."}, "primitive_cell_Å": ["4.9169 4.9169 4.9169", "4.9169 -4.9169 -4.9169", "-4.9169 4.9169 -4.9169"], "supercell_matrix": [[1, 2, 1], [-2, -1, -1], [-1, 0, 1]], "nearest_image_Å": 13.9}, "run_times": ["r²SCAN relaxation in VASP, with core levels and a triplet's single point, 2 runs (159 to 160 atoms): 628 to 1,373 s each on 16 vCPUs (AMD EPYC).", "r²SCAN relaxation of the perfect cell in VASP, with core levels (160 atoms): 527 s on 16 vCPUs (AMD EPYC).", "r²SCAN single point in VASP, and its Bader charges in critic2, 3 runs (159 to 160 atoms): 238 to 498 s each on 16 vCPUs (AMD EPYC).", "r²SCAN single points without a core hole and with each, in VASP, from a semilocal warm-up, 4 runs (159 to 160 atoms): 513 to 1,965 s each on 16 vCPUs (AMD EPYC, Intel Xeon).", "HSE06 single point without a core hole, in VASP, from a semilocal warm-up, 3 runs (159 to 160 atoms): 1,832 to 2,988 s each on 16 vCPUs (AMD EPYC, Intel Xeon).", "HSE06 single point with a core hole, in VASP, from a semilocal warm-up, 7 runs (159 to 160 atoms): 1,684 to 2,953 s each on 16 vCPUs (AMD EPYC).", "PBEsol single points without a core hole and with each, in VASP, from a semilocal warm-up, 4 runs (159 to 160 atoms): 426 to 3,683 s each on 16 vCPUs (AMD EPYC, Intel Xeon).", "PBEsol single point without a core hole, in VASP, from a semilocal warm-up (160 atoms): 157 s on 16 vCPUs (AMD EPYC)."]}